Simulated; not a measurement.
{"formula": "NaCuIn2S4", "space_group": "I-4", "property": "spin–orbit splittings at the band edges", "method": {"name": "r²SCAN with spin–orbit coupling", "program": "dft", "known_error": "In our tests on 11 semiconductors with no atom heavier than tellurium, r²SCAN's split-off energies were typically 5% under the measured ones (in Carrier and Wei, arXiv:cond-mat/0403409), while its gaps are usually too narrow, and its spin splittings have had only one test against measurement (Sakano et al., arXiv:1205.3005)."}, "notes": ["The bands, and so the gap, were made self-consistent with spin–orbit coupling, with no atom moved.", "The remaining notes are on the crystal's structure and ground state.", "r²SCAN puts Cu's and Ag's filled d levels too high, so such a compound's gap is typically 0.6 to 1.1 eV too narrow, and can close."], "caution": "Some of these results are doubtful; see the notes after them.", "structure": {"cell": {"a": 5.795, "c": 11.307}, "sites": [["Na", "2a", 0, 0, 0], ["Cu", "2c", 0, 0.5, 0.25], ["In", "2b", 0, 0, 0.5], ["In", "2d", 0, 0.5, 0.75], ["S", "8g", 0.2244, 0.248, 0.3632]], "relaxed_in": "r²SCAN", "starting_structure": "a calculated one, made by putting other elements into a structure from the Materials Project or the Crystallography Open Database and relaxing it with the learned potential PET-OMat"}, "values": {"r²SCAN_gap_without_the_coupling_eV": 0.88, "r²SCAN_gap_with_the_coupling_eV": 0.87, "valence_top_at": "Γ", "conduction_bottom_at": "Γ", "valence_spin_splitting_meV": 2, "valence_spin_splitting_coefficient_α_eV_Å": 0.07, "conduction_spin_splitting_meV": 0, "conduction_spin_splitting_coefficient_α_eV_Å": 0.06}, "ground_state": {"method": "r²SCAN", "program": "dft", "energy_above_hull_meV_per_atom": 52, "magnetic_order": "none"}, "notes_on_the_results": {"notes": ["r²SCAN's gap with the coupling, 0.87 eV, is well under HSE06's with spin–orbit coupling, 1.75, which can make the spin splittings many times too large.", "Without the coupling, the valence edge at Γ has three levels within 121 meV. With it, the second pair of levels there lies 115 meV lower than the first, and the third 147 meV lower. The closest fit to one threefold level has a split-off energy of 57 meV, with the reverse of the coupling's sign in p orbitals. That doesn't count as a value, since unrelated levels can fit an energy so far under their spread by chance.", "Without the coupling, the conduction edge isn't a threefold level that lies clear of the other bands, so it gets no split-off energy.", "Spins at the valence edge: the band's two branches lie 2.1 meV apart. The edge lies 0.016 Å⁻¹ from Γ, where time reversal makes them meet, and under 1 meV higher than the band there. Near Γ they part by 2αk, with a linear coefficient α of 0.07 eV Å across [0 0 1] and next to nothing along it. The spins turn the opposite way to k as k goes round the point, in Dresselhaus's pattern. Their component along any one axis makes up at most 50% of their squared length, with each direction of k weighted by its splitting squared. Rashba's pattern makes up 0% of the spins' squared length, with the same weights.", "Spins at the conduction edge: the band's two branches lie within 1 meV of each other. Near Γ they part by 2αk, with a linear coefficient α of 0.06 eV Å across [0 0 1] and next to nothing along it. The spins turn the opposite way to k as k goes round the point, in Dresselhaus's pattern. Their component along any one axis makes up at most 50% of their squared length, with each direction of k weighted by its splitting squared. Rashba's pattern makes up 0% of the spins' squared length, with the same weights."]}, "run_times": {"this_property": ["r²SCAN+SOC single point with band energies (8 atoms, 75 k-points, with a search for the band edges over many further k-points): 27 s on 16 vCPUs (Intel Xeon)."]}}